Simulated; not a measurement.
{"material": "amorphous SiO₂/largely crystalline HfO₂ with an oxide layer of 75% Sr and 25% Tc", "family": "dipole layers between amorphous silica and largely crystalline hafnia", "design": {"dopant": "Tc", "codopant": "Sr", "share": 75}, "added_cations_1e14_per_cm2": {"Sr": 5.44, "Tc": 1.81}, "method": "Learned potentials made this structure. NEP89 quenched the two films, and PET-MAD relaxed them, and then, with every mass set to 25 u, melted the middle of the stack at 5000 K, held it at 3200 K for 4.5 ps, cooled it to 1400 K in 9 ps and then to 100 K, and relaxed it. r²SCAN at 500 eV (PAW, Γ point, dipole correction) then relaxed it for up to 12 steps, towards 0.12 eV/Å. Atoms tagged 0 stayed where the potentials put them, and those tagged 2 moved as one body. The undoped stacks' and crystalline oxides' values were calculated beforehand in the DFT code, with the same PAW files. A threshold shift is the vacuum step of a blank, which is the same stack with a layer of HfO₂, less this stack's. In trials with Tc alone, no chain of bonds joined the silica to the hafnia in 8 of 11 cells. The shift of such a cell is that of two separate faces with the oxide between them, and not of a bonded gate stack.", "check_against_measurements": "This method missed its check: for six elements, differences between mean shifts were 0.32 V off, where 0.25 was allowed and predicting no change gives 0.44. That supports a large change's direction, and not its size. The other quantities are unchecked. Measured with Sr alone, in other stacks: the most negative of five caps of unknown dose (Kirsch et al., Applied Physics Letters, 2008), whose shifts were 0.25 to 0.6 V in size (Sivasubramani et al., VLSI Symposium 2007). No measured shift was compared for Tc.", "limits": "There is no silicon channel, gate metal or fixed charge, and the layer was put at the interface by hand. The potentials have no explicit long-range electrostatics. PET-MAD's energies favour large dipoles more than r²SCAN's do, so it probably exaggerates differences between layers. The slab's free faces can set its gap. The melt's height is fixed by an assumed volume for each oxide, which the added thickness mostly repeats.", "note": "This is one small glass. Its step scatters from glass to glass by 0.6 to 1.2 V, depending on the layer, so only the mean of many is a prediction. A state's shares are as the DFT code divides it among the atoms, and another division would give other shares.", "zero_of_the_shifts": "The blank only adds HfO₂ to HfO₂, which should shift nothing, yet its vacuum step lies 0.26 ± 0.05 V from that of the stack with no layer, for an unknown cause. So the zero of these shifts is unsure by about that much, and those from the blank were mostly more negative than the measured ones.", "threshold_shift_of_all_cells_V": {"mean": -0.883, "standard_error": 0.09, "cells": 110, "mean_from_the_stack_with_no_layer": -0.602}, "r2SCAN": {"vacuum_step_hafnia_less_silica_eV": -1.485, "slab_gap_eV": 1.187, "highest_filled_state_shares": {"O": 0.92, "Si": 0.0, "Hf": 0.0, "Sr": 0.07, "Tc": 0.0}, "lowest_empty_state_shares": {"O": 0.5, "Si": 0.0, "Hf": 0.01, "Sr": 0.01, "Tc": 0.48}, "threshold_shift_V": 0.689, "largest_force_left_eV_per_angstrom": 0.119, "dopants": {"Sr": {"effective_coordination_number": 5.1, "oxygen_bond_angstrom": 2.518, "share_of_its_oxygens_on_Si": 0.4, "share_of_its_oxygens_on_Hf": 0.36}, "Tc": {"effective_coordination_number": 3.97, "oxygen_bond_angstrom": 1.711, "share_of_its_oxygens_on_Si": 0.0, "share_of_its_oxygens_on_Hf": 0.25}}, "Si_O_Si_bridges": 44, "oxygens_on_one_Si": 8, "O_O_bonds": 0}, "structure_from_the_learned_potentials": {"cell_angstrom": [10.5, 10.5, 30.0], "elements": "O Si O O Si O O O Si O O O Si Si O O Si O O Si Si Si O O O O O O O Si Si O O Si O Si Si O Si O O O O O O O Si O O Si O Si O Si O Si O O O Si O O O Si O O Si Si O O O O O O Hf O O Hf O Hf O Hf O O Hf O O O O O O Hf O O Hf Hf O O Hf O Hf O O O O O O Hf Hf Hf O Hf O Hf Hf O Hf O O O O Hf O O O Hf Hf O O Hf O O O Hf O O Hf O O O Hf O O O O O O Sr Tc Sr O O O Tc O O Sr Sr O O O Sr O O Sr", "tags": "111010011110011110000000011011011100110100001000111110100110100100001011222122221211212122112121111122112111112221121122112212211222121112221221111111111111111111111", "positions_angstrom": [[0.124, 8.374, 12.535], [9.555, 9.567, 12.18], [5.902, 6.059, 9.242], [5.727, 4.44, 7.387], [6.028, 8.144, 10.993], [9.86, 3.636, 5.987], [4.069, 10.345, 7.726], [7.454, 7.702, 10.323], [0.836, 1.577, 11.927], [6.812, 3.779, 9.699], [5.709, 7.514, 12.409], [3.89, 1.062, 5.383], [5.192, 7.603, 6.171], [6.122, 0.846, 10.847], [0.832, 4.689, 10.043], [3.173, 5.862, 9.297], [1.55, 6.014, 9.377], [2.062, 2.992, 5.736], [9.553, 6.292, 6.145], [6.739, 4.906, 8.544], [4.602, 10.347, 6.18], [10.162, 10.208, 6.613], [0.714, 2.523, 7.923], [4.682, 3.587, 5.299], [3.867, 2.398, 7.642], [8.317, 9.589, 13.162], [10.374, 0.476, 12.63], [0.279, 1.008, 5.816], [8.891, 2.272, 9.087], [8.464, 8.623, 9.459], [3.622, 2.554, 6.022], [1.244, 7.192, 10.465], [4.986, 1.252, 11.948], [6.854, 8.638, 16.248], [6.201, 0.14, 6.348], [4.479, 6.776, 9.015], [0.982, 7.076, 12.081], [0.562, 1.45, 10.344], [4.22, 1.172, 8.668], [3.314, 1.478, 9.967], [7.399, 4.626, 5.411], [4.439, 8.884, 5.473], [8.222, 4.952, 7.858], [5.248, 6.187, 5.376], [5.721, 1.135, 9.307], [1.017, 6.368, 7.852], [5.783, 4.693, 5.794], [9.318, 7.638, 8.481], [0.001, 5.729, 12.329], [10.483, 4.383, 11.419], [2.37, 1.318, 12.32], [3.601, 2.066, 11.506], [0.53, 3.138, 12.332], [8.778, 4.847, 6.311], [6.275, 9.775, 11.152], [7.301, 9.563, 6.851], [8.658, 9.953, 6.072], [3.728, 3.604, 11.792], [2.225, 6.773, 13.024], [10.303, 7.266, 7.236], [7.456, 1.71, 11.19], [10.142, 0.188, 8.167], [4.367, 7.405, 7.541], [8.038, 2.931, 10.282], [7.586, 9.566, 8.453], [0.325, 8.695, 6.583], [10.347, 1.604, 8.934], [0.586, 2.57, 6.308], [8.959, 3.966, 11.102], [6.732, 8.081, 6.448], [9.297, 9.499, 10.559], [4.683, 8.006, 10.054], [8.742, 9.407, 22.687], [5.242, 6.684, 22.886], [1.743, 8.158, 24.272], [7.042, 4.586, 16.962], [3.484, 1.762, 24.695], [10.489, 0.322, 23.165], [5.235, 4.155, 22.689], [10.489, 5.571, 23.172], [8.497, 6.265, 19.067], [5.244, 8.157, 24.276], [7.09, 8.595, 17.892], [1.459, 9.0, 19.852], [6.99, 0.32, 23.173], [3.497, 6.043, 21.156], [6.988, 1.76, 24.701], [5.636, 3.04, 18.754], [10.492, 9.453, 24.639], [1.74, 6.684, 22.884], [3.861, 8.162, 19.741], [7.133, 9.986, 19.434], [1.739, 1.434, 22.88], [9.14, 8.77, 19.626], [8.736, 2.907, 24.277], [1.898, 7.166, 20.593], [7.021, 0.678, 21.071], [1.744, 6.14, 19.005], [9.181, 7.628, 17.582], [8.687, 0.836, 19.05], [1.736, 2.906, 24.273], [6.995, 9.454, 24.649], [6.977, 3.175, 20.812], [3.485, 0.591, 21.057], [3.492, 7.014, 24.695], [3.519, 3.041, 20.341], [5.398, 5.892, 18.956], [5.229, 6.937, 20.608], [8.811, 2.289, 20.619], [1.661, 2.378, 20.452], [10.488, 1.759, 24.697], [3.49, 5.571, 23.171], [8.741, 6.684, 22.885], [3.291, 10.06, 19.404], [0.017, 10.266, 19.137], [8.739, 1.437, 22.883], [0.027, 4.914, 19.05], [10.252, 9.35, 17.347], [3.494, 9.456, 24.647], [10.493, 7.011, 24.7], [7.006, 5.819, 21.063], [8.534, 7.259, 20.801], [5.247, 9.404, 22.69], [5.24, 1.433, 22.887], [6.512, 4.512, 14.208], [8.743, 8.158, 24.273], [6.989, 5.569, 23.174], [1.3, 3.456, 18.69], [1.228, 0.661, 15.675], [3.489, 0.32, 23.17], [6.98, 4.202, 24.65], [1.746, 9.405, 22.686], [5.25, 0.299, 19.134], [5.236, 2.908, 24.275], [10.489, 3.456, 20.813], [10.466, 6.319, 20.943], [5.261, 2.04, 20.476], [8.73, 4.156, 22.692], [6.994, 7.01, 24.701], [1.736, 4.155, 22.69], [6.944, 4.503, 19.205], [10.482, 4.202, 24.646], [3.485, 4.205, 24.647], [5.526, 7.944, 15.709], [3.424, 10.042, 14.501], [6.957, 10.159, 15.749], [8.79, 3.647, 19.007], [3.972, 6.997, 17.236], [6.78, 3.55, 15.587], [5.825, 9.629, 13.663], [3.101, 9.582, 17.247], [10.276, 5.988, 17.23], [8.139, 2.537, 15.322], [2.26, 9.803, 15.703], [6.764, 8.358, 20.614], [1.768, 0.902, 18.929], [4.339, 5.556, 13.082], [9.182, 0.113, 15.187], [1.448, 8.346, 15.347], [10.483, 0.856, 20.968], [5.375, 2.62, 15.838], [3.494, 3.58, 17.649], [3.122, 5.228, 15.93], [8.269, 7.84, 15.858], [1.056, 5.763, 15.049]]}, "structure_after_r2SCAN": {"cell_angstrom": [10.5, 10.5, 30.0], "elements": "O Si O O Si O O O Si O O O Si Si O O Si O O Si Si Si O O O O O O O Si Si O O Si O Si Si O Si O O O O O O O Si O O Si O Si O Si O Si O O O Si O O O Si O O Si Si O O O O O O Hf O O Hf O Hf O Hf O O Hf O O O O O O Hf O O Hf Hf O O Hf O Hf O O O O O O Hf Hf Hf O Hf O Hf Hf O Hf O O O O Hf O O O Hf Hf O O Hf O O O Hf O O Hf O O O Hf O O O O O O Sr Tc Sr O O O Tc O O Sr Sr O O O Sr O O Sr", "tags": "111010011110011110000000011011011100110100001000111110100110100100001011222122221211212122112121111122112111112221121122112212211222121112221221111111111111111111111", "positions_angstrom": [[0.255, 8.398, 12.547], [9.62, 9.539, 12.171], [5.906, 6.063, 9.237], [5.727, 4.44, 7.387], [6.037, 8.16, 10.962], [9.86, 3.636, 5.987], [4.069, 10.345, 7.726], [7.46, 7.706, 10.306], [0.829, 1.595, 11.936], [6.81, 3.775, 9.694], [5.732, 7.534, 12.374], [3.89, 1.062, 5.383], [5.192, 7.603, 6.171], [6.116, 0.852, 10.843], [0.838, 4.679, 10.026], [3.176, 5.861, 9.293], [1.556, 6.012, 9.369], [2.062, 2.992, 5.736], [9.553, 6.292, 6.145], [6.739, 4.906, 8.544], [4.602, 10.347, 6.18], [10.162, 10.208, 6.613], [0.714, 2.523, 7.923], [4.682, 3.587, 5.299], [3.867, 2.398, 7.642], [8.377, 9.468, 13.148], [10.364, 0.484, 12.607], [0.279, 1.008, 5.816], [8.876, 2.249, 9.065], [8.475, 8.626, 9.455], [3.622, 2.554, 6.022], [1.232, 7.191, 10.444], [4.982, 1.258, 11.944], [6.792, 7.787, 15.917], [6.201, 0.14, 6.348], [4.479, 6.776, 9.015], [1.005, 7.036, 12.062], [0.556, 1.51, 10.351], [4.22, 1.172, 8.668], [3.312, 1.46, 9.971], [7.399, 4.626, 5.411], [4.439, 8.884, 5.473], [8.222, 4.952, 7.858], [5.248, 6.187, 5.376], [5.722, 1.144, 9.302], [1.017, 6.368, 7.852], [5.783, 4.693, 5.794], [9.318, 7.638, 8.481], [-0.064, 5.747, 12.27], [10.471, 4.387, 11.385], [2.362, 1.328, 12.328], [3.595, 2.071, 11.504], [0.54, 3.176, 12.359], [8.778, 4.847, 6.311], [6.291, 9.786, 11.147], [7.301, 9.563, 6.851], [8.658, 9.953, 6.072], [3.709, 3.606, 11.789], [2.25, 6.568, 12.929], [10.303, 7.266, 7.236], [7.454, 1.705, 11.189], [10.142, 0.188, 8.167], [4.367, 7.405, 7.541], [8.029, 2.91, 10.261], [7.586, 9.566, 8.453], [0.325, 8.695, 6.583], [10.347, 1.604, 8.934], [0.586, 2.57, 6.308], [8.964, 3.928, 11.083], [6.732, 8.081, 6.448], [9.339, 9.468, 10.556], [4.691, 8.024, 10.03], [8.567, 8.44, 22.383], [5.068, 5.717, 22.582], [1.568, 7.191, 23.968], [6.779, 3.787, 16.714], [3.31, 0.795, 24.391], [10.314, -0.646, 22.861], [5.061, 3.187, 22.385], [10.314, 4.603, 22.868], [8.331, 5.273, 18.766], [5.07, 7.19, 23.972], [6.836, 7.536, 17.577], [1.307, 7.973, 19.492], [6.816, -0.647, 22.869], [3.337, 5.087, 20.861], [6.814, 0.792, 24.397], [5.42, 2.122, 18.479], [10.318, 8.486, 24.335], [1.566, 5.716, 22.58], [3.712, 7.217, 19.439], [6.954, 9.019, 19.087], [1.564, 0.467, 22.576], [8.965, 7.777, 19.313], [8.562, 1.939, 23.972], [1.728, 6.16, 20.283], [6.885, -0.305, 20.748], [1.624, 5.042, 18.758], [9.015, 6.653, 17.267], [8.522, -0.142, 18.712], [1.562, 1.938, 23.969], [6.821, 8.486, 24.345], [6.8, 2.201, 20.525], [3.314, -0.371, 20.76], [3.317, 6.047, 24.391], [3.318, 2.087, 20.106], [5.194, 4.936, 18.697], [5.061, 6.004, 20.34], [8.616, 1.283, 20.306], [1.464, 1.39, 20.148], [10.314, 0.792, 24.393], [3.316, 4.603, 22.866], [8.567, 5.717, 22.581], [3.118, 9.114, 19.113], [-0.155, 9.256, 18.86], [8.564, 0.47, 22.579], [-0.171, 3.924, 18.745], [10.048, 8.409, 17.06], [3.32, 8.489, 24.343], [10.319, 6.044, 24.396], [6.827, 4.856, 20.763], [8.357, 6.283, 20.492], [5.073, 8.437, 22.386], [5.066, 0.466, 22.583], [6.408, 3.929, 13.947], [8.569, 7.19, 23.969], [6.815, 4.602, 22.87], [1.096, 2.452, 18.386], [1.208, -0.13, 15.539], [3.315, -0.647, 22.866], [6.805, 3.235, 24.346], [1.572, 8.438, 22.382], [5.094, -0.648, 18.861], [5.062, 1.941, 23.971], [10.292, 2.469, 20.517], [10.293, 5.348, 20.629], [5.08, 1.077, 20.164], [8.556, 3.189, 22.388], [6.819, 6.043, 24.397], [1.562, 3.188, 22.386], [6.771, 3.548, 18.936], [10.307, 3.235, 24.342], [3.311, 3.238, 24.343], [5.443, 7.288, 15.227], [3.333, 9.316, 14.161], [7.017, 9.369, 15.748], [8.593, 2.652, 18.689], [4.138, 6.369, 16.941], [6.638, 2.859, 15.243], [5.845, 9.596, 13.657], [3.228, 8.879, 16.949], [10.158, 5.056, 16.949], [8.07, 1.943, 15.002], [2.285, 9.053, 15.458], [6.606, 7.4, 20.291], [1.567, -0.101, 18.66], [4.477, 5.558, 13.119], [9.17, -0.355, 15.29], [1.492, 7.57, 15.265], [10.294, -0.138, 20.677], [5.316, 1.8, 15.349], [3.322, 3.235, 17.714], [3.184, 4.68, 15.71], [8.117, 6.874, 15.546], [1.143, 5.026, 14.701]]}, "run_times": ["melt and quench of 2 cells with the learned potential PET-MAD, 64 runs (165 atoms): 2,570 to 5,866 s each on 4 vCPUs (AMD EPYC, Intel Xeon).", "r²SCAN relaxation, 127 runs (165 atoms): 171 to 1,228 s each on 16 vCPUs (AMD EPYC, Intel Xeon).", "HSE06 single point, 4 runs (165 atoms): 699 to 2,235 s each on 16 vCPUs (AMD EPYC, Intel Xeon)."]}